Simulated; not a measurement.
{"formula": "KAm2Cl6", "space_group": "P-31m", "property": "magnetic ground state among collinear orders", "method": {"name": "r²SCAN+rVV10", "program": "dft", "known_error": "On compounds of Ce, Yb and the actinides in our tests, it told rightly whether a magnet has a net moment or is an antiferromagnet in 29 of 41, and gave moments to 30 of 43 that have no magnetic order."}, "notes": ["The moments are spins alone, and a site's is that within a sphere whose radius is about 0.4 of its atom's shortest bond.", "The values with spin–orbit coupling rest on a further run, with no atom moved and the spins started along c. All the others leave it out.", "The polarisation is averaged over about 0.1 eV.", "Nearly all the compounds of Am from which the hull is built are copies of like elements' compounds, so a missing competing phase is likelier than usual.", "A partly filled 5f shell has several states in r²SCAN, and a calculation can end in one that is up to 0.1 eV per atom above the lowest, with another gap and another ranking of the magnetic orders. In our tests, r²SCAN's volumes for metals with moments on americium ran from 4 to 15% too large. In our tests against measurement, r²SCAN bound trivalent americium too weakly, by about 0.8 eV for each Am atom, and tetravalent by 0.4. So it can make americium divalent where it really isn't.", "The moments on americium are the spins alone, without the orbital moment. In trivalent americium, the usual kind, the orbital moment cancels the spin, so americium may really have no moment.", "Without a U, r²SCAN+rVV10 can turn an insulating oxide or halide with moments into a metal.", "r²SCAN+rVV10 can give a metal moments that are too large, or that the real one lacks, and can choose the wrong order."], "caution": "Some of these results are doubtful; see the notes after them.", "structure": {"cell": {"a": 7.32, "c": 6.252}, "sites": [["K", "1a", 0, 0, 0], ["Am", "2d", "1/3", "2/3", 0.5], ["Cl", "6k", 0.3614, 0, 0.2587]], "relaxed_in": "r²SCAN+rVV10", "starting_structure": "a guess, made by putting other elements into another crystal's structure, with its cell estimated from like compounds, by learned potentials and a fit to DFT's volumes"}, "values": {"magnetic_order": "ferromagnetic", "kind_of_order_is_decided_in_this_method": true, "net_moment_μB_per_formula_unit": 13.0, "magnetisation_T": 0.52, "site_moments_μB": {"Am": 6.16}, "spin_polarisation_at_fermi_level_percent": 100, "whole_band_gap_of_the_insulating_spin_eV": 6.19, "with_spin_orbit": {"sizes_of_spin_moments_μB": {"Am": 5.98}, "net_spin_moment_μB_per_formula_unit": 12.7}, "without_it_on_the_same_k_points": {"sizes_of_spin_moments_μB": {"Am": 6.16}, "net_spin_moment_μB_per_formula_unit": 13.0}, "list_of_orders": [{"order": "spins opposed in 1/3 of the Am–Am pairs at 4.18 Å and all at 6.40 Å", "energy_meV_per_magnetic_atom": -18.4}, {"order": "spins opposed in 1/3 of the Am–Am pairs at 4.18 Å and none at 6.40 Å", "energy_meV_per_magnetic_atom": -18.4}, {"order": "spins opposed in 2/3 of the Am–Am pairs at 4.18 Å and all at 6.40 Å", "energy_meV_per_magnetic_atom": -9.0}, {"order": "spins opposed in 2/3 of the Am–Am pairs at 4.18 Å and none at 6.40 Å", "energy_meV_per_magnetic_atom": -9.0}, {"order": "parallel spins", "energy_meV_per_magnetic_atom": 0}, {"order": "spins opposed in all of the Am–Am pairs at 4.18 Å and none at 6.40 Å", "energy_meV_per_magnetic_atom": 9.7}]}, "ground_state": {"method": "r²SCAN+rVV10", "program": "dft", "energy_above_hull_meV_per_atom": 55}, "notes_on_the_results": {"notes": ["By their coarse meshes of k-points, the list's energies can be several meV off.", "This is the lowest state found from 17 collinear starts. The list's distances and energies, per Am, are from rougher runs with fewer k-points, on the structure relaxed from parallel spins. With the two compared states relaxed and with the full k-points, the best other state lies 12.1 meV per Am higher. The list leaves out further states, from +0.2 up.", "It is a half-metal, with its gap in the minority spin. DFT can miss strong correlation in the 5f bands of americium, so the real states at the Fermi level may be quite different.", "Spin–orbit coupling takes the ground state's density of states at the Fermi level from 0.67 to 1.14 per eV per atom. So large a change may come from a sharp peak, and is then unreliable."]}}